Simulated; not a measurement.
{"step": "a step that breaks Si128–O179 and H213–H214 and forms Si128–H213 and O179–H214, which the search gave in place of Si–O + H₂ → Si–H + H–O", "site": "one of the stack's own Si–O bonds", "place": "2.1 Å into the amorphous SiO₂ from interface 1, relaxed Si₀.₂₅Ge₀.₇₅(001) under SiO₂", "stack": "SiO₂ on relaxed Si₀.₂₅Ge₀.₇₅(001)", "model": "The clean cell has 212 atoms and is 11.2 × 11.2 Å in the plane. It repeats 18 Å of Si₀.₂₅Ge₀.₇₅ and 12 Å of amorphous SiO₂, with no vacuum. In the plane the Si₀.₂₅Ge₀.₇₅ has r²SCAN's lattice constant (a = 5.611 Å). The alloy is ordered, but its atoms that bond to the film's anions are all Si, and those that bear H are Ge. Its band edges are those of a 16-atom cell of another order, which in r²SCAN lay within 0.06 eV (about 10% of the gap) of the mean of six random 64-atom ones. The film is one small, fully bonded network of about 2.2 g/cm³, which stands in for the glass. The channel's atoms with one, two and three bonds to O number 5, 2 and 1 at interface 1, and 4, 3 and 2 at interface 2. The cell has the bonds of a model of SiO₂ on relaxed Si₀.₅Ge₀.₅(001). That is one of 48 networks that were annealed by switching bonds under a model of springs, with four H atoms on chosen sorts of site. The learned potential PET-MAD relaxed the lowest, and r²SCAN chose among eight for a low energy, a clean gap, a small field in the channel and a usual density. The cell was aged until 47 anneals and pushes with PET-MAD proposed nothing that r²SCAN put 0.01 eV lower. r²SCAN then relaxed its atoms and its period. A real interface has many local structures, and this is only one. The alloy's order has two planes of pure Ge and two of half Ge in turn, which a trend with depth will follow.", "method": "Plane-wave PAW DFT in our DFT code, with waves that fade out about a cutoff of 510 eV and end at 561, the one k-point (¼, ¼, ¼) and 0.01 eV of Gaussian smearing. A model of springs sketched routes for this step, with its possible partners and the sides from which they meet. PET-MAD and another learned potential followed those, and proposed 4 routes. The meta-GGA r²SCAN took a single point at each one's top, and relaxed the ends of each, with all atoms free in a fixed lattice. It ran a climbing-image nudged elastic band of five inner images on 3 of them, and the one with about the lowest top is given, with a preference for the named bonds and for low ends. The screened hybrid HSE06 then relaxed that route's ends and band again. The values in the double range-separated hybrid HISS are single points on HSE06's structures. The values in r²SCAN+rVV10 and the GGA RPBE are single points on r²SCAN's structures. The periodic images of each stage's fitted dipole are removed by this study's own model of layered dielectrics. Every functional's start, top and end were solved with a search for lower electronic states. This is one step at one site of one model, and another mechanism can be lower. The energies have no vibrations, tunnelling or temperature.", "known_errors": "Against 10 measured activation energies of H₂'s reaction with dangling bonds and of the H's loss, with zero-point terms, HSE06 was 0.35 eV off on average (16% of their size). That missed our marks, but beat predicting no change between like cases. The others' mean misses were: HISS 0.36 eV (17%), r²SCAN 0.39 eV (18%). At the Si and Ge of a channel, its barriers counted from H₂ in the gas were on average 0.33 eV too low (21%), and its energies to free an H atom 0.48 eV too high (18%). Some of the measured barriers count from H₂ dissolved in the oxide, which could move that first error by 0.1 eV (6%) either way. Those are all in Si, SiGe, SiC or SiO₂, and no other material's, passivant's or step's energy was checked. In 162 cases drawn at random, a wider search from another seed found a top over 0.1 eV lower in r²SCAN for 11, by up to 1.05 eV (65% of its barrier). In 124 cases, VASP's r²SCAN barrier on the same structures differed by 0.01 eV on average (0.9%).", "notes": ["The path was begun for the named step, so a more direct one between these ends can be much lower.", "In HSE06 and r²SCAN the step between the relaxed ends differs from its name, as Si128–O179 also breaks, Si119–O179 is bonded at both ends, Si128–H213 also forms and Si119–H213 is parted at both ends.", "In HSE06 and r²SCAN no part of the molecule ends on the bond's own Si119."], "conventions": "The reaction energy is the end's less the start's. Each is this route's own local minimum, with the reactants or the products side by side, and their lowest form can lie well under it. Atoms keep their numbers in the clean stack, but for added ones and the site's own H, which follow those, and z runs across the layers. Each near atom is given in one periodic image, so a bond may cross the cell's edge. An IAO charge is an atom's charge in our DFT code's intrinsic atomic orbitals.", "bonds_in_HSE06": {"broken": ["Si128–O179", "H213–H214"], "formed": ["Si128–H213", "O179–H214"]}, "barrier_eV": {"HSE06": 3.03, "HISS": 3.2, "r²SCAN": 3.08, "r²SCAN+rVV10": 3.06, "RPBE": 3.04}, "reverse_barrier_eV": {"HSE06": 1.22, "HISS": 1.33, "r²SCAN": 1.17, "r²SCAN+rVV10": 1.15, "RPBE": 1.23}, "reaction_energy_eV": {"HSE06": 1.81, "HISS": 1.87, "r²SCAN": 1.91, "r²SCAN+rVV10": 1.91, "RPBE": 1.82}, "eV over the neutral site alone and H₂ in the gas": {"start": {"HSE06": 0.06, "HISS": 0.04, "r²SCAN": -0.01, "r²SCAN+rVV10": -0.1, "RPBE": 0.19}, "top": {"HSE06": 3.1, "HISS": 3.24, "r²SCAN": 3.07, "r²SCAN+rVV10": 2.96, "RPBE": 3.24}, "end": {"HSE06": 1.87, "HISS": 1.91, "r²SCAN": 1.9, "r²SCAN+rVV10": 1.81, "RPBE": 2.01}}, "agreement_of_the_functionals": {"spread_of_the_barrier": "0.17 eV, or 6% of HSE06's barrier", "all_give_the_reaction_energy_one_sign": true}, "paths": {"HSE06": {"distance_along_it_angstrom": [0.0, 1.24, 4.38, 6.16, 8.12, 10.49, 13.0], "uncorrected_energy_eV": [0.0, 0.03, 0.28, 3.04, 2.88, 2.15, 1.81], "lengths_angstrom": {"Si119–O179": [1.6, 1.6, 1.6, 1.77, 2.0, 1.91, 1.65], "Si119–H213": [3.93, 3.72, 2.83, 1.65, 1.5, 1.57, 2.27], "Si128–O179": [1.62, 1.62, 1.61, 1.7, 1.71, 1.74, 2.36], "Si128–H213": [4.18, 4.31, 3.86, 3.65, 3.15, 1.93, 1.49], "O179–H214": [4.02, 3.08, 2.37, 1.05, 0.97, 0.97, 0.96], "H213–H214": [0.74, 0.74, 0.74, 1.28, 2.15, 3.01, 3.14]}}, "r²SCAN": {"distance_along_it_angstrom": [0.0, 1.28, 4.1, 6.19, 8.52, 10.77, 13.15], "uncorrected_energy_eV": [0.0, 0.02, 0.24, 3.08, 2.82, 2.16, 1.91], "lengths_angstrom": {"Si119–O179": [1.6, 1.6, 1.6, 1.78, 2.09, 1.84, 1.65], "Si119–H213": [3.97, 3.9, 2.86, 1.64, 1.5, 1.64, 2.29], "Si128–O179": [1.62, 1.62, 1.62, 1.7, 1.71, 1.77, 2.42], "Si128–H213": [4.19, 4.44, 3.75, 3.69, 2.96, 1.8, 1.49], "O179–H214": [4.03, 3.02, 2.53, 1.05, 0.97, 0.97, 0.96], "H213–H214": [0.74, 0.74, 0.74, 1.32, 2.27, 3.01, 3.14]}}}, "hydrogen's_vibrations_in_r²SCAN": {"moving_atoms_with_all_others_held": ["H213", "H214"], "harmonic_modes_per_cm": {"start": [112, 179, 261, 305, 372, 4408], "top": ["173i", 737, 1112, 1194, 1592, 2529], "end": [307, 627, 850, 1036, 2133, 3710], "H₂ in the gas": [4437]}, "zero_point_energy_to_add_eV": {"barrier": {"H": 0.095, "D": 0.067}, "top_over_H₂_in_the_gas": {"H": 0.17, "D": 0.12}, "reverse_barrier": {"H": -0.093, "D": -0.066}, "reaction_energy": {"H": 0.188, "D": 0.133}}}, "rates": {"about": "Estimates as (kT/h) exp(−barrier/kT), with any zero-point term above, and with no entropy or tunnelling. They are for atoms that already lie as at that end, so the supply of a reactant isn't in them. A barrier under 0.15 eV has none, nor has a path with no top between its ends, or an end that is held or that lies over a dip. The isotope ratio is from the harmonic partition functions of the modes above. An error of 0.1 eV is a factor of 18 at 125 °C, and of 6 at 400 °C.", "forward at 125 °C": {"log10_per_second": {"HSE06": -26.6, "HISS": -28.8, "r²SCAN": -27.3, "r²SCAN+rVV10": -27.0, "RPBE": -26.8}, "spread_in_decades": 2.2, "rate_over_that_with_D_for_every_moving_H": 1.2}, "forward at 400 °C": {"log10_per_second": {"HSE06": -10.2, "HISS": -11.5, "r²SCAN": -10.6, "r²SCAN+rVV10": -10.5, "RPBE": -10.3}, "spread_in_decades": 1.3, "rate_over_that_with_D_for_every_moving_H": 1.6}, "reverse at 125 °C": {"log10_per_second": {"HSE06": -1.3, "HISS": -2.7, "r²SCAN": -0.7, "r²SCAN+rVV10": -0.5, "RPBE": -1.5}, "spread_in_decades": 2.2, "rate_over_that_with_D_for_every_moving_H": 2.9}, "reverse at 400 °C": {"log10_per_second": {"HSE06": 4.7, "HISS": 3.9, "r²SCAN": 5.1, "r²SCAN+rVV10": 5.2, "RPBE": 4.6}, "spread_in_decades": 1.3, "rate_over_that_with_D_for_every_moving_H": 2.1}}, "electrons_in_HSE06": {"gap of Si₀.₂₅Ge₀.₇₅, eV": 0.83, "start": {"iao_charges": {"H213": 0.01, "H214": -0.01, "Si119": 1.84, "O179": -0.92}}, "top": {"iao_charges": {"H213": -0.29, "H214": 0.37, "Si119": 1.65, "O179": -0.79}}, "end": {"iao_charges": {"H213": -0.16, "H214": 0.42, "Si119": 1.83, "O179": -0.83}}}, "ends_in_HSE06": {"start": [{"atom": "H213", "bonds_angstrom": {"H214": 0.743}}, {"atom": "H214", "bonds_angstrom": {"H213": 0.743}}, {"atom": "Si119", "bonds_angstrom": {"O179": 1.601, "O171": 1.602, "O193": 1.616, "O150": 1.62}, "bond_angles_degrees": [106.6, 107.4, 108.2, 110.1, 111.8, 112.4]}, {"atom": "O179", "bonds_angstrom": {"Si119": 1.601, "Si128": 1.619}, "bond_angles_degrees": [155.2]}], "end": [{"atom": "H213", "bonds_angstrom": {"Si128": 1.492}}, {"atom": "H214", "bonds_angstrom": {"O179": 0.959}}, {"atom": "Si119", "bonds_angstrom": {"O171": 1.606, "O150": 1.612, "O193": 1.622, "O179": 1.651}, "bond_angles_degrees": [100.6, 108.6, 108.8, 110.8, 111.7, 115.9]}, {"atom": "O179", "bonds_angstrom": {"H214": 0.959, "Si119": 1.651}, "bond_angles_degrees": [117.1]}]}, "near_atoms_in_HSE06_angstrom": {"start": {"H214": [-0.53, -2.31, 2.56], "O179": [-0.98, 0.61, -0.17], "H213": [-0.71, -2.1, 1.87], "Si119": [-0.47, 1.7, 0.88], "Si128": [-1.63, 0.1, -1.57], "O212": [1.25, -1.65, -1.82], "O150": [0.97, 2.24, 0.39], "O171": [-0.32, 0.94, 2.29], "Si101": [0.05, -1.01, -2.77], "O183": [-2.81, -0.96, -1.16], "O193": [-1.58, 2.87, 0.94], "O151": [0.54, -3.43, -0.11], "Si105": [1.72, 2.92, -0.89], "Si140": [-0.6, 0.51, 3.81], "O143": [0.59, 3.7, -1.74], "O192": [0.56, -0.52, 4.26], "Si98": [-2.9, 1.73, -2.74], "O165": [-3.98, -1.56, 1.06], "O156": [-1.96, -4.11, 0.36], "Si114": [-2.95, 3.42, 1.59], "O167": [-1.97, -0.32, 3.97], "Si123": [-0.52, -4.64, -0.18], "O189": [-3.86, 2.51, -1.62], "O159": [-0.27, 3.93, 3.05], "Ge95": [-1.6, 3.35, -3.98], "Si124": [-2.75, -4.79, 1.61], "O162": [-1.64, -5.0, 2.79], "O169": [0.97, -5.08, 3.25]}, "top, those over 0.1 Å from the start": {"H214": [0.0, 0.0, 0.0], "O179": [-0.83, 0.55, -0.33], "H213": [0.81, 0.32, 0.94], "Si119": [-0.24, 1.59, 0.98], "Si128": [-1.69, 0.09, -1.71], "O212": [1.15, -1.62, -1.74], "O150": [1.0, 2.54, 0.48], "O171": [-0.66, 1.09, 2.46], "O193": [-1.51, 2.69, 0.83], "Si105": [1.74, 3.03, -0.86], "Si140": [-0.65, 0.53, 3.95], "Si114": [-2.8, 3.3, 1.57], "O167": [-1.98, -0.33, 4.18], "O159": [-0.35, 3.92, 3.12], "O162": [-1.54, -4.92, 2.84], "O169": [1.08, -5.23, 3.27]}, "end, those over 0.1 Å from the start": {"H214": [-0.85, -0.75, 0.98], "O179": [-0.6, -0.05, 0.38], "H213": [-1.05, 1.58, -1.11], "Si119": [-0.32, 1.44, 1.04], "Si128": [-1.6, 0.33, -1.71], "O150": [0.97, 2.09, 0.33], "O171": [0.0, 1.04, 2.56], "O183": [-2.76, -0.59, -0.98], "O193": [-1.58, 2.46, 1.03], "Si140": [-0.47, 0.51, 4.0], "O192": [0.66, -0.53, 4.48], "Si98": [-3.04, 1.68, -2.93], "O165": [-3.93, -1.69, 1.0], "Si114": [-2.84, 3.28, 1.64], "O167": [-1.84, -0.35, 3.98], "O189": [-3.98, 2.32, -1.7], "O159": [-0.4, 3.93, 3.11], "Si124": [-2.63, -4.8, 1.7], "O162": [-1.48, -4.83, 2.87], "O169": [1.12, -5.27, 3.27]}}, "other_routes_in_r²SCAN": ["Its top lies 0.00 eV over the given one's, and in it Si119–O179 doesn't change as named.", "Its top lies 0.07 eV over the given one's, and in it Si119–O179 doesn't change as named."], "run_times": ["r²SCAN relaxation in our DFT code (212 atoms): 55 s on 16 vCPUs (AMD EPYC).", "r²SCAN single point with a search for lower states in our DFT code, 4 runs (212 to 214 atoms): 121 to 414 s each on 16 vCPUs (AMD EPYC, Intel Xeon).", "sketches of the reaction's routes from a model of springs: 5 s on 2 vCPUs (AMD EPYC).", "searches for saddles and their ends with a learned potential, and not DFT (214 atoms): 51 s on one shared H100.", "r²SCAN single point in our DFT code, 4 runs (214 atoms): 41 to 59 s each on 16 vCPUs (AMD EPYC, Intel Xeon 6975P-C).", "r²SCAN relaxation of a reaction's end in our DFT code, 8 runs (214 atoms): 72 to 656 s each on 16 vCPUs (AMD EPYC, Intel Xeon, Intel Xeon 6975P-C).", "search of the reaction's routes with the learned potential PET-MAD (214 atoms): 1,029 s on 16 vCPUs (Intel Xeon).", "r²SCAN elastic band in our DFT code, 3 runs (214 atoms): 2,024 to 2,832 s each on 16 vCPUs (AMD EPYC 9755, Intel Xeon).", "HSE06 relaxation in our DFT code (212 atoms): 328 s on 16 vCPUs (AMD EPYC).", "HSE06 single point with a search for lower states in our DFT code (212 atoms): 38 s on one H200.", "HSE06 relaxation of a reaction's end in our DFT code (214 atoms): 363 s on 16 vCPUs (AMD EPYC).", "HSE06 relaxation of a reaction's end in our DFT code (214 atoms): 17 s on one H100.", "HSE06 elastic band in our DFT code (214 atoms): 208 s on one H100.", "HSE06 single point with a search for lower states in our DFT code, 3 runs (214 atoms): 38 to 39 s each on one H100.", "HISS single point with a search for lower states in our DFT code, 4 runs (212 to 214 atoms): 53 to 64 s each on one H100.", "RPBE single point with a search for lower states in our DFT code, 4 runs (212 to 214 atoms): 89 to 362 s each on 16 vCPUs (AMD EPYC, Intel Xeon, Intel Xeon Platinum 8124M).", "r²SCAN+rVV10 single point with a search for lower states in our DFT code, 4 runs (212 to 214 atoms): 108 to 122 s each on 16 vCPUs (AMD EPYC).", "r²SCAN displacements of hydrogen in our DFT code, 3 runs (214 atoms): 326 to 806 s each on 16 vCPUs (AMD EPYC, Intel Xeon, Intel Xeon 6975P-C)."]}